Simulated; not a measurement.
{"material": "amorphous SiO₂/largely crystalline HfO₂ with an oxide layer of 75% Sr and 25% V", "family": "dipole layers between amorphous silica and largely crystalline hafnia", "design": {"dopant": "V", "codopant": "Sr", "share": 75}, "added_cations_1e14_per_cm2": {"Sr": 5.44, "V": 1.81}, "method": "Learned potentials made this structure. NEP89 quenched the two films, and PET-MAD relaxed them, and then, with every mass set to 25 u, melted the middle of the stack at 5000 K, held it at 3200 K for 4.5 ps, cooled it to 1400 K in 9 ps and then to 100 K, and relaxed it. r²SCAN at 500 eV (PAW, Γ point, dipole correction) then relaxed it for up to 12 steps, towards 0.12 eV/Å. Atoms tagged 0 stayed where the potentials put them, and those tagged 2 moved as one body. The undoped stacks' and crystalline oxides' values were calculated beforehand in the DFT code, with the same PAW files. A threshold shift is the vacuum step of a blank, which is the same stack with a layer of HfO₂, less this stack's.", "check_against_measurements": "This method missed its check: for six elements, differences between mean shifts were 0.32 V off, where 0.25 was allowed and predicting no change gives 0.44. That supports a large change's direction, and not its size. The other quantities are unchecked. Measured with Sr alone, in other stacks: the most negative of five caps of unknown dose (Kirsch et al., Applied Physics Letters, 2008), whose shifts were 0.25 to 0.6 V in size (Sivasubramani et al., VLSI Symposium 2007). No measured shift was compared for V.", "limits": "There is no silicon channel, gate metal or fixed charge, and the layer was put at the interface by hand. The potentials have no explicit long-range electrostatics. PET-MAD's energies favour large dipoles more than r²SCAN's do, so it probably exaggerates differences between layers. The slab's free faces can set its gap. The melt's height is fixed by an assumed volume for each oxide, which the added thickness mostly repeats.", "note": "This is one small glass. Its step scatters from glass to glass by 0.6 to 1.2 V, depending on the layer, so only the mean of many is a prediction. A state's shares are as the DFT code divides it among the atoms, and another division would give other shares.", "zero_of_the_shifts": "The blank only adds HfO₂ to HfO₂, which should shift nothing, yet its vacuum step lies 0.26 ± 0.05 V from that of the stack with no layer, for an unknown cause. So the zero of these shifts is unsure by about that much, and those from the blank were mostly more negative than the measured ones.", "threshold_shift_of_all_cells_V": {"mean": -0.966, "standard_error": 0.083, "cells": 128, "mean_from_the_stack_with_no_layer": -0.702}, "r2SCAN": {"vacuum_step_hafnia_less_silica_eV": -0.461, "slab_gap_eV": 2.479, "highest_filled_state_shares": {"O": 0.95, "Si": 0.0, "Hf": 0.05, "V": 0.0, "Sr": 0.0}, "lowest_empty_state_shares": {"O": 0.27, "Si": 0.01, "Hf": 0.0, "V": 0.7, "Sr": 0.01}, "threshold_shift_V": -0.641, "largest_force_left_eV_per_angstrom": 0.1, "dopants": {"Sr": {"effective_coordination_number": 5.29, "oxygen_bond_angstrom": 2.55, "share_of_its_oxygens_on_Si": 0.68, "share_of_its_oxygens_on_Hf": 0.32}, "V": {"effective_coordination_number": 3.74, "oxygen_bond_angstrom": 1.702, "share_of_its_oxygens_on_Si": 0.25, "share_of_its_oxygens_on_Hf": 0.38}}, "Si_O_Si_bridges": 42, "oxygens_on_one_Si": 12, "O_O_bonds": 0}, "structure_from_the_learned_potentials": {"cell_angstrom": [10.5, 10.5, 29.0], "elements": "O Si O Si O O Si Si O Si O Si O O O O Si O O O O Si Si O O O Si O O O O O Si O O O O Si O O O O Si O O Si Si Si O O O Si O O Si O O O O O O Si Si O O O O O Si Si Si Si O O O O O Hf O Hf O Hf O O O O Hf O O O Hf O O O Hf Hf O O O O O Hf O O O Hf O O O O O Hf Hf Hf Hf Hf Hf O O Hf O O O O Hf Hf O Hf O O Hf O Hf O O O O Hf Hf Hf O O O O O V O O Sr V O Sr O Sr Sr Sr O O O O O O Sr", "tags": "1100011110000011101010000110011010101000100101000000110010011111111111001212111211112212122112111112212212221221121221222122121222221111221212111111111111111111111", "positions_angstrom": [[0.798, 2.317, 14.76], [10.15, 2.151, 10.662], [5.775, 4.204, 5.35], [0.482, 7.724, 5.993], [7.397, 4.171, 7.36], [3.195, 3.686, 9.672], [5.448, 10.18, 10.753], [1.99, 2.951, 15.707], [6.754, 5.572, 13.287], [7.151, 4.893, 5.913], [1.87, 5.605, 8.229], [2.647, 4.184, 8.239], [4.549, 8.046, 6.251], [10.038, 4.964, 7.225], [6.937, 2.553, 9.456], [7.58, 5.145, 9.668], [6.552, 6.396, 9.53], [0.224, 9.252, 5.449], [7.583, 7.667, 9.529], [6.677, 8.81, 7.364], [7.406, 1.689, 12.093], [1.114, 0.074, 5.902], [10.056, 5.0, 5.594], [2.691, 8.866, 8.154], [0.391, 0.531, 7.27], [5.849, 3.734, 11.626], [6.438, 2.339, 10.992], [0.072, 7.45, 7.569], [1.223, 1.496, 5.12], [10.218, 5.702, 9.712], [2.5, 4.379, 15.207], [8.544, 4.627, 5.089], [2.689, 9.887, 9.46], [0.797, 4.043, 5.113], [0.955, 2.842, 10.05], [3.434, 2.932, 5.404], [6.712, 10.056, 9.715], [5.918, 7.465, 6.882], [4.088, 4.281, 7.504], [10.306, 6.548, 5.111], [3.162, 1.834, 15.681], [8.363, 1.619, 7.455], [0.286, 5.98, 8.249], [9.255, 3.498, 10.986], [2.669, 10.062, 5.955], [8.395, 5.889, 13.301], [9.507, 0.617, 8.077], [7.537, 9.067, 8.71], [5.611, 6.534, 8.174], [2.092, 7.518, 5.941], [8.942, 9.605, 8.182], [4.738, 3.371, 6.307], [0.135, 1.146, 11.858], [9.56, 1.133, 9.592], [7.131, 2.637, 7.844], [1.788, 3.089, 7.367], [8.828, 6.022, 11.743], [5.706, 2.26, 7.078], [6.842, 6.506, 5.945], [4.144, 5.471, 12.872], [4.095, 9.42, 10.181], [0.922, 10.176, 11.883], [5.538, 5.236, 12.161], [5.624, 6.315, 10.878], [9.234, 4.739, 13.975], [1.374, 9.562, 10.383], [5.636, 9.573, 12.213], [2.753, 1.018, 9.458], [2.507, 2.397, 10.366], [8.965, 5.04, 10.49], [1.808, 2.898, 5.729], [3.081, 8.616, 6.589], [0.363, 0.53, 17.882], [2.002, 8.976, 23.907], [9.013, 5.184, 20.239], [5.502, 8.974, 23.903], [5.851, 7.763, 19.441], [0.02, 6.742, 19.776], [8.82, 7.68, 19.595], [3.753, 2.576, 23.469], [6.426, 0.754, 17.946], [3.669, 1.882, 19.804], [5.074, 0.132, 15.394], [0.359, 8.704, 15.082], [3.755, 4.046, 22.078], [7.254, 4.044, 22.087], [4.881, 1.854, 16.788], [2.011, 6.533, 23.851], [0.953, 8.123, 18.779], [0.252, 4.049, 22.09], [7.251, 2.572, 23.474], [2.822, 9.269, 16.467], [5.708, 10.478, 20.324], [9.001, 6.532, 23.858], [3.979, 6.662, 19.719], [0.103, 1.358, 19.782], [3.534, 8.597, 19.183], [4.299, 7.938, 14.51], [2.092, 5.615, 20.191], [2.006, 3.724, 23.899], [7.256, 1.319, 21.887], [5.304, 9.503, 18.648], [3.76, 6.574, 21.893], [0.244, 1.323, 21.892], [3.803, 0.498, 18.314], [5.505, 5.163, 22.375], [0.25, 9.294, 22.093], [7.255, 6.572, 21.896], [3.794, 3.094, 18.083], [3.751, 9.294, 22.086], [9.0, 3.723, 23.907], [9.042, 4.251, 18.155], [2.143, 4.371, 18.449], [3.753, 7.825, 23.48], [1.984, 9.656, 18.302], [0.252, 7.827, 23.486], [9.002, 5.164, 22.383], [1.875, 0.22, 20.151], [5.503, 1.28, 23.839], [7.252, 7.824, 23.483], [3.751, 1.319, 21.887], [8.994, 0.259, 20.271], [7.254, 9.291, 22.089], [5.504, 6.53, 23.852], [10.067, 1.513, 16.152], [0.25, 2.576, 23.477], [1.816, 2.839, 19.818], [5.503, 10.408, 22.37], [0.254, 6.575, 21.901], [9.0, 8.975, 23.911], [2.001, 10.411, 22.376], [5.5, 3.722, 23.9], [7.297, 6.41, 19.738], [3.517, 5.795, 17.986], [8.938, 2.583, 19.283], [5.559, 2.556, 19.974], [2.0, 1.284, 23.844], [9.0, 10.412, 22.377], [7.153, 1.444, 19.76], [2.005, 5.165, 22.377], [7.472, 5.358, 18.027], [8.998, 1.281, 23.85], [8.929, 3.046, 16.564], [5.472, 5.42, 20.297], [1.188, 3.068, 17.13], [10.473, 7.965, 13.728], [5.687, 3.202, 15.689], [5.416, 8.392, 16.878], [7.682, 2.946, 14.359], [4.361, 9.069, 15.736], [10.205, 9.207, 12.423], [7.902, 10.006, 13.147], [2.231, 10.025, 12.767], [3.919, 1.097, 13.368], [4.6, 5.499, 15.624], [3.528, 7.865, 12.285], [2.698, 2.469, 11.93], [1.178, 6.907, 13.214], [8.73, 7.387, 13.898], [5.149, 1.292, 10.874], [8.776, 0.777, 14.965], [0.251, 5.33, 18.249], [1.387, 4.416, 13.07]]}, "structure_after_r2SCAN": {"cell_angstrom": [10.5, 10.5, 29.0], "elements": "O Si O Si O O Si Si O Si O Si O O O O Si O O O O Si Si O O O Si O O O O O Si O O O O Si O O O O Si O O Si Si Si O O O Si O O Si O O O O O O Si Si O O O O O Si Si Si Si O O O O O Hf O Hf O Hf O O O O Hf O O O Hf O O O Hf Hf O O O O O Hf O O O Hf O O O O O Hf Hf Hf Hf Hf Hf O O Hf O O O O Hf Hf O Hf O O Hf O Hf O O O O Hf Hf Hf O O O O O V O O Sr V O Sr O Sr Sr Sr O O O O O O Sr", "tags": "1100011110000011101010000110011010101000100101000000110010011111111111001212111211112212122112111112212212221221121221222122121222221111221212111111111111111111111", "positions_angstrom": [[1.235, 1.947, 14.738], [10.175, 2.114, 10.695], [5.775, 4.204, 5.35], [0.482, 7.724, 5.993], [7.397, 4.171, 7.36], [3.191, 3.691, 9.675], [5.464, 10.154, 10.729], [2.389, 2.571, 15.739], [6.889, 5.491, 13.333], [7.151, 4.893, 5.913], [1.87, 5.605, 8.229], [2.647, 4.184, 8.239], [4.549, 8.046, 6.251], [10.038, 4.964, 7.225], [6.961, 2.528, 9.45], [7.634, 5.143, 9.639], [6.582, 6.373, 9.527], [0.224, 9.252, 5.449], [7.58, 7.668, 9.527], [6.677, 8.81, 7.364], [7.527, 1.536, 12.041], [1.114, 0.074, 5.902], [10.056, 5.0, 5.594], [2.691, 8.866, 8.154], [0.391, 0.531, 7.27], [6.033, 3.672, 11.648], [6.54, 2.257, 11.004], [0.072, 7.45, 7.569], [1.223, 1.496, 5.12], [10.243, 5.693, 9.716], [2.874, 4.031, 15.286], [8.544, 4.627, 5.089], [2.695, 9.89, 9.456], [0.797, 4.043, 5.113], [0.987, 2.818, 10.114], [3.434, 2.932, 5.404], [6.711, 10.067, 9.679], [5.918, 7.465, 6.882], [4.088, 4.281, 7.504], [10.306, 6.548, 5.111], [3.589, 1.489, 15.698], [8.363, 1.619, 7.455], [0.286, 5.98, 8.249], [9.262, 3.466, 10.974], [2.669, 10.062, 5.955], [8.542, 5.789, 13.329], [9.507, 0.617, 8.077], [7.537, 9.067, 8.71], [5.611, 6.534, 8.174], [2.092, 7.518, 5.941], [8.942, 9.605, 8.182], [4.738, 3.371, 6.307], [0.172, 1.089, 11.87], [9.603, 1.126, 9.586], [7.131, 2.637, 7.844], [1.788, 3.089, 7.367], [8.856, 5.994, 11.752], [5.706, 2.26, 7.078], [6.842, 6.506, 5.945], [4.267, 5.323, 12.893], [4.102, 9.416, 10.159], [0.95, 10.114, 11.883], [5.68, 5.153, 12.194], [5.706, 6.251, 10.912], [9.435, 4.631, 13.919], [1.366, 9.572, 10.349], [5.651, 9.482, 12.156], [2.787, 1.02, 9.434], [2.546, 2.378, 10.377], [8.998, 5.016, 10.496], [1.808, 2.898, 5.729], [3.081, 8.616, 6.589], [0.885, 0.093, 17.767], [2.575, 8.56, 23.783], [9.592, 4.773, 20.107], [6.075, 8.558, 23.779], [6.426, 7.33, 19.185], [0.577, 6.375, 19.666], [9.378, 7.287, 19.495], [4.326, 2.16, 23.345], [6.96, 0.423, 17.796], [4.184, 1.487, 19.71], [5.58, -0.108, 15.148], [0.568, 8.699, 15.088], [4.328, 3.63, 21.954], [7.827, 3.629, 21.963], [5.387, 1.532, 16.704], [2.584, 6.117, 23.727], [1.554, 7.74, 18.692], [0.825, 3.633, 21.966], [7.824, 2.156, 23.349], [3.365, 8.946, 16.3], [6.339, 10.027, 20.187], [9.574, 6.116, 23.734], [4.554, 6.286, 19.602], [0.647, 0.964, 19.657], [4.124, 8.221, 19.041], [4.835, 7.718, 14.31], [2.668, 5.22, 20.08], [2.579, 3.309, 23.775], [7.829, 0.904, 21.763], [5.878, 9.122, 18.508], [4.333, 6.158, 21.768], [0.818, 0.907, 21.768], [4.365, 0.124, 18.194], [6.078, 4.747, 22.251], [0.823, 8.878, 21.969], [7.828, 6.156, 21.772], [4.323, 2.732, 18.015], [4.324, 8.878, 21.962], [9.573, 3.307, 23.783], [9.653, 3.856, 18.038], [2.678, 4.012, 18.375], [4.326, 7.409, 23.355], [2.546, 9.284, 18.181], [0.825, 7.412, 23.362], [9.575, 4.748, 22.258], [2.458, -0.162, 20.015], [6.076, 0.864, 23.715], [7.825, 7.408, 23.359], [4.324, 0.903, 21.763], [9.563, -0.141, 20.149], [7.827, 8.876, 21.964], [6.077, 6.114, 23.728], [10.478, 1.035, 16.044], [0.824, 2.16, 23.353], [2.361, 2.467, 19.75], [6.076, 9.992, 22.246], [0.827, 6.159, 21.777], [9.573, 8.559, 23.787], [2.574, 9.995, 22.252], [6.073, 3.306, 23.775], [7.864, 5.997, 19.605], [4.065, 5.43, 17.879], [9.501, 2.181, 19.164], [6.097, 2.129, 19.883], [2.573, 0.868, 23.719], [9.574, 9.996, 22.252], [7.699, 1.057, 19.642], [2.578, 4.749, 22.253], [8.081, 4.946, 17.893], [9.571, 0.865, 23.726], [9.439, 2.64, 16.451], [6.045, 5.034, 20.17], [1.603, 2.657, 17.164], [10.628, 7.908, 13.767], [6.096, 2.92, 15.587], [6.009, 8.157, 16.652], [8.112, 2.676, 14.314], [4.904, 8.82, 15.555], [10.271, 9.108, 12.445], [7.84, 9.744, 13.263], [2.286, 9.919, 12.724], [4.025, 0.942, 13.337], [5.015, 5.206, 15.555], [3.628, 7.751, 12.272], [2.804, 2.401, 11.932], [1.326, 6.835, 13.255], [8.912, 7.264, 13.978], [5.205, 1.264, 10.901], [9.12, 0.456, 14.85], [0.82, 4.999, 18.118], [1.655, 4.297, 13.229]]}, "run_times": ["melt and quench of 2 cells with the learned potential PET-MAD, 64 runs (163 atoms): 2,560 to 5,248 s each on 4 vCPUs (AMD EPYC, Intel Xeon).", "r²SCAN relaxation, 128 runs (163 atoms): 107 to 1,574 s each on 16 vCPUs (AMD EPYC, Intel Xeon).", "HSE06 single point, 4 runs (163 atoms): 439 to 1,027 s each on 16 vCPUs (AMD EPYC, Intel Xeon)."]}